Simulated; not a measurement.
{"formula": "Ti3SnH", "space_group": "Pm-3m", "property": "Bader charges", "method": {"name": "r²SCAN, with Bader's analysis of the density", "program": "our DFT code", "known_error": "In our tests on over 100 crystals, our DFT code's and VASP's mean charges of an element differed by 0.01 e in the median, and by about 0.3 e at most, in perchlorates, where our DFT code's match a calculation with all the electrons."}, "notes": ["A Bader charge is not an oxidation state: in a salt it's usually smaller, and in an alloy it also counts how the atoms share the space.", "Our own script averages the atoms' charges, and gives any maximum of the density on a bond between two like atoms of a non-metal or metalloid to those atoms.", "Electrons between the atoms, as in an electride, count as an atom's unless the density has a maximum there.", "The values leave out spin–orbit coupling."], "caution": "The crystal's structure or ground state is in some doubt; see the notes after the results.", "structure": {"cell": {"a": 4.167}, "sites": [["Ti", "3c", 0, 0.5, 0.5], ["Sn", "1a", 0, 0, 0], ["H", "1b", 0.5, 0.5, 0.5]], "relaxed_in": "r²SCAN", "starting_structure": "a calculated one from the Materials Project"}, "values": {"mean_charges_e": {"Ti": 0.87, "Sn": -1.74, "H": -0.86}, "mean_basin_volumes_Å3": {"Ti": 12.7, "Sn": 28.2, "H": 6.0}}, "ground_state": {"method": "r²SCAN", "program": "our DFT code", "energy_above_hull_meV_per_atom": 0, "magnetic_order": "antiferromagnetic", "kind_of_order_is_decided_in_this_method": false}, "notes_on_the_results": {"notes": ["The remaining notes are on the crystal's structure and ground state.", "The magnetic order is undecided, since the lowest states are too close to rank with confidence. DFT often gives a metal weak moments that the real one lacks, so this one's may not be real.", "In its magnetic order, a distortion strains the crystal by up to 0.4%, which is averaged out in the structure that is given."]}, "run_times": {"this_property": ["Our DFT code, r²SCAN single point with Bader charges (10 atoms, 9×9×9 k-mesh, spin-polarised): 27 s on 16 vCPUs (AMD EPYC)."]}}